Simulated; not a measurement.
{"formula": "C36H26N8", "space_group": "P-1", "property": "electric field gradients and quadrupole couplings", "method": {"name": "r²SCAN+rVV10", "program": "dft", "known_error": "In our tests on 74 crystals, 83 quadrupole couplings of various elements lay typically 10% from the measured ones, and within 25% four times in five, though small ones can be far off."}, "notes": ["The gradients are for atoms at rest. Vzz is the tensor's principal value of largest size. A coupling is the size of eQVzz/h, for the isotope's tabulated quadrupole moment Q (Stone, IAEA, INDC(NDS)-0833, 2021). A site's number counts its element's sites in the structure's order.", "Our tests had no ²H, and no ¹⁴N in a molecule. Where water or a CH₃, NH₃ or NH₄ group turns, a measured coupling is an average, and can be far smaller."], "caution": "Some of these results are doubtful; see the notes after them.", "structure": {"cell": {"a": 5.621, "b": 8.481, "c": 14.342, "alpha": 103.97, "beta": 91.34, "gamma": 95.3}, "sites": [["C", "2i", -0.0003, 0.0217, 0.2882], ["C", "2i", 0.0078, 0.8718, 0.0918], ["C", "2i", 0.0173, 0.8966, 0.61], ["C", "2i", 0.0773, 0.3101, 0.5358], ["C", "2i", 0.1417, 0.2346, 0.4425], ["C", "2i", 0.1776, 0.1734, 0.8541], ["C", "2i", 0.1822, 0.0989, 0.757], ["C", "2i", 0.1879, 0.0648, 0.2336], ["C", "2i", 0.1906, 0.9901, 0.1362], ["C", "2i", 0.2168, 0.5649, 0.6593], ["C", "2i", 0.2433, 0.8638, 0.4743], ["C", "2i", 0.3023, 0.5472, 0.1839], ["C", "2i", 0.3248, 0.6507, 0.8346], ["C", "2i", 0.3431, 0.4481, 0.0946], ["C", "2i", 0.3668, 0.5518, 0.7448], ["C", "2i", 0.3989, 0.4403, 0.4968], ["C", "2i", 0.4478, 0.5471, 0.2637], ["C", "2i", 0.4693, 0.6504, 0.9145], ["H", "2i", 0.0092, 0.8152, 0.0155], ["H", "2i", 0.027, 0.5543, 0.6744], ["H", "2i", 0.157, 0.6246, 0.1924], ["H", "2i", 0.1798, 0.7286, 0.8416], ["H", "2i", 0.2311, 0.4489, 0.0321], ["H", "2i", 0.2643, 0.6842, 0.6452], ["H", "2i", 0.3193, 0.2674, 0.8868], ["H", "2i", 0.327, 0.1325, 0.715], ["H", "2i", 0.3296, 0.1577, 0.2673], ["H", "2i", 0.336, 0.0259, 0.0949], ["H", "2i", 0.4002, 0.9085, 0.4416], ["H", "2i", 0.4103, 0.6229, 0.3328], ["H", "2i", 0.4349, 0.727, 0.9842], ["N", "2i", 0.1116, 0.7338, 0.4198], ["N", "2i", 0.2077, 0.9435, 0.5643], ["N", "2i", 0.2416, 0.4424, 0.5699], ["N", "2i", 0.344, 0.3178, 0.4204]], "relaxed_in": "r²SCAN+rVV10", "starting_structure": "a measured one from the Crystallography Open Database"}, "values": {"sites": {"C1": {"Vzz_1e21_V_per_m2": 2.39, "asymmetry": 0.6}, "C2": {"Vzz_1e21_V_per_m2": 3.24, "asymmetry": 0.15}, "C3": {"Vzz_1e21_V_per_m2": 3.05, "asymmetry": 0.43}, "C4": {"Vzz_1e21_V_per_m2": -2.35, "asymmetry": 0.52}, "C5": {"Vzz_1e21_V_per_m2": -1.7, "asymmetry": 0.49}, "C6": {"Vzz_1e21_V_per_m2": 3.05, "asymmetry": 0.1}, "C7": {"Vzz_1e21_V_per_m2": 3.46, "asymmetry": 0.13}, "C8": {"Vzz_1e21_V_per_m2": 3.41, "asymmetry": 0.17}, "C9": {"Vzz_1e21_V_per_m2": 3.0, "asymmetry": 0.12}, "C10": {"Vzz_1e21_V_per_m2": 3.91, "asymmetry": 0.27}, "C11": {"Vzz_1e21_V_per_m2": 2.91, "asymmetry": 0.88}, "C12": {"Vzz_1e21_V_per_m2": 3.18, "asymmetry": 0.06}, "C13": {"Vzz_1e21_V_per_m2": 2.59, "asymmetry": 0.18}, "C14": {"Vzz_1e21_V_per_m2": 2.79, "asymmetry": 0.19}, "C15": {"Vzz_1e21_V_per_m2": 2.61, "asymmetry": 0.63}, "C16": {"Vzz_1e21_V_per_m2": -1.94, "asymmetry": 0.18}, "C17": {"Vzz_1e21_V_per_m2": 3.01, "asymmetry": 0.08}, "C18": {"Vzz_1e21_V_per_m2": 2.87, "asymmetry": 0.17}, "H1": {"Vzz_1e21_V_per_m2": 2.87, "asymmetry": 0.06, "isotope": "2H", "quadrupole_coupling_size_MHz": 0.198, "highest_NQR_line_MHz": 0.152}, "H2": {"Vzz_1e21_V_per_m2": 2.61, "asymmetry": 0.1, "isotope": "2H", "quadrupole_coupling_size_MHz": 0.18, "highest_NQR_line_MHz": 0.14}, "H3": {"Vzz_1e21_V_per_m2": 2.84, "asymmetry": 0.05, "isotope": "2H", "quadrupole_coupling_size_MHz": 0.196, "highest_NQR_line_MHz": 0.15}, "H4": {"Vzz_1e21_V_per_m2": 2.82, "asymmetry": 0.08, "isotope": "2H", "quadrupole_coupling_size_MHz": 0.195, "highest_NQR_line_MHz": 0.15}, "H5": {"Vzz_1e21_V_per_m2": 2.89, "asymmetry": 0.06, "isotope": "2H", "quadrupole_coupling_size_MHz": 0.2, "highest_NQR_line_MHz": 0.153}, "H6": {"Vzz_1e21_V_per_m2": 2.7, "asymmetry": 0.09, "isotope": "2H", "quadrupole_coupling_size_MHz": 0.186, "highest_NQR_line_MHz": 0.144}, "H7": {"Vzz_1e21_V_per_m2": 2.86, "asymmetry": 0.06, "isotope": "2H", "quadrupole_coupling_size_MHz": 0.198, "highest_NQR_line_MHz": 0.151}, "H8": {"Vzz_1e21_V_per_m2": 2.88, "asymmetry": 0.03, "isotope": "2H", "quadrupole_coupling_size_MHz": 0.199, "highest_NQR_line_MHz": 0.151}, "H9": {"Vzz_1e21_V_per_m2": 2.81, "asymmetry": 0.06, "isotope": "2H", "quadrupole_coupling_size_MHz": 0.194, "highest_NQR_line_MHz": 0.148}, "H10": {"Vzz_1e21_V_per_m2": 2.89, "asymmetry": 0.06, "isotope": "2H", "quadrupole_coupling_size_MHz": 0.2, "highest_NQR_line_MHz": 0.153}, "H11": {"Vzz_1e21_V_per_m2": 2.62, "asymmetry": 0.1, "isotope": "2H", "quadrupole_coupling_size_MHz": 0.181, "highest_NQR_line_MHz": 0.14}, "H12": {"Vzz_1e21_V_per_m2": 2.87, "asymmetry": 0.06, "isotope": "2H", "quadrupole_coupling_size_MHz": 0.198, "highest_NQR_line_MHz": 0.152}, "H13": {"Vzz_1e21_V_per_m2": 2.88, "asymmetry": 0.07, "isotope": "2H", "quadrupole_coupling_size_MHz": 0.199, "highest_NQR_line_MHz": 0.153}, "N1": {"Vzz_1e21_V_per_m2": -8.44, "asymmetry": 0.07, "Vzz_axis": "at 56° to its shortest bond (to C)", "isotope": "14N", "quadrupole_coupling_size_MHz": 4.17, "highest_NQR_line_MHz": 3.2}, "N2": {"Vzz_1e21_V_per_m2": -9.21, "asymmetry": 0.09, "Vzz_axis": "at 59° to its shortest bond (to C)", "isotope": "14N", "quadrupole_coupling_size_MHz": 4.55, "highest_NQR_line_MHz": 3.52}, "N3": {"Vzz_1e21_V_per_m2": -6.35, "asymmetry": 0.14, "Vzz_axis": "at 86° to its shortest bond (to C)", "isotope": "14N", "quadrupole_coupling_size_MHz": 3.14, "highest_NQR_line_MHz": 2.47}, "N4": {"Vzz_1e21_V_per_m2": -8.03, "asymmetry": 0.15, "Vzz_axis": "at 53° to its shortest bond (to C)", "isotope": "14N", "quadrupole_coupling_size_MHz": 3.97, "highest_NQR_line_MHz": 3.13}}}, "ground_state": {"method": "r²SCAN+rVV10", "program": "dft", "energy_above_hull_meV_per_atom": 199, "magnetic_order": "none"}, "notes_on_the_results": {"notes": ["By Löwdin's projections, N1's p orbital along the axis of Vzz holds 1.59 electrons, and the two across it 1.17 each on average; N2's p orbital along the axis of Vzz holds 1.61 electrons, and the two across it 1.16 each on average; N4's p orbital along the axis of Vzz holds 1.57 electrons, and the two across it 1.17 each on average. These counts move charge from anions to cations, so they compare only between sites with like neighbours, and to about 0.03 electron. In our tests such counts followed large changes of a gradient, but not always those of about 10%.", "Where the asymmetry is near 1, Vzz's sign and axis say little.", "The remaining notes are on the crystal's structure and ground state.", "In our tests on crystals of molecules, so narrow a gap in r²SCAN+rVV10 was typically 25 to 40% narrower than HSE06's, which may itself be too narrow."]}, "run_times": {"this_property": ["r²SCAN+rVV10 single point with electric field gradients (70 atoms, 64 k-points): 37 s on 16 vCPUs (Intel Xeon).", "r²SCAN+rVV10 single point (70 atoms, 64 k-points): 36 s on 16 vCPUs (AMD EPYC).", "Together these used 19 vCPU-minutes."]}}